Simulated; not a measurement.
{"property": "capture of carriers at a defect's level", "host": "α-Al₂O₃", "formula": "Al2O3", "space_group": "R-3c", "defect": "F on a site of O next to Hf on a site of Al", "symbol": "F_O–Hf_Al", "level": "(-2/-3)", "method": "Every value is calculated by DFT, and not measured, in our plane-wave PAW DFT code. Each is under its method's name: the screened hybrid HSE06; DD-r²SCAN, which is r²SCAN with a share of 1/ε∞ = 0.322 of unscreened exact exchange; the middle-range hybrid HISS; or plain r²SCAN, whose gap is too narrow. The cell has 190 sites, on r²SCAN's lattice, with one mean-value k-point and smooth cutoffs centred on 510 eV (HSE06 and HISS) and 570 eV (DD-r²SCAN and r²SCAN). Each charge's start came from a search of many sites, shapes and spins in r²SCAN and HSE06, on an earlier build. HSE06 relaxed those starts. To find two states that a downhill path joins, one charge's structure is then given the other charge and relaxed. Each method relaxed both states at those spins, and followed each along the line through the minima, with closed shells kept unpolarised. Lower electronic states were searched for at both minima's structures, and not at the other points. The points take a looser SCF tolerance than the default, which moved a test's energy by under 0.2 meV. Where the carrier leaves its orbital on the defect, the difference of the two curves is extended as a straight line. Levels have Kumagai and Oba's correction (Phys. Rev. B 89, 195205), and count from that method's own band edges. The ions beyond the cell are added, as a second vibration that a point charge displaces, to the relaxation energies, Huang–Rhys factors, light, barriers and cross-sections. Cross-sections follow Alkauskas, Yan and Van de Walle (Phys. Rev. B 90, 075202), on each method's anharmonic curves. All take HSE06's electron–phonon coupling with the bands within 26 meV of the edge, uncorrected for the cell's charge, and a point charge's Sommerfeld factor at HSE06's harmonic mean mass. That analysis is by our own code. There is no spin–orbit coupling, dispersion term, vibrational entropy or narrowing of the gap by vibrations.", "lab_check": {"result": "This kind missed most of the marks that were set before it was compared with measurements. Only its levels passed. The figures are HSE06's, mostly for Si, Ge and GaN, and no gate oxide or silicon nitride was checked.", "levels": "Passed in HSE06 and DD-r²SCAN, and missed in the other two. 55 of 57 were found, and missed by 0.13 eV on average (10% of the gap), and by up to 0.67. DD-r²SCAN's missed by 0.13, HISS's by 0.18 and r²SCAN's by 0.28. Differences within a host missed by 0.14 eV, which is 90% of their mean size, though those over 0.2 eV had the right sign in 93% of pairs. The only three in oxides (Ga₂O₃ and ZnO) were all about 0.4 eV too shallow (34 to 71% of their depth). HSE06's gaps of GaN and AlN are 8% too narrow, and the other hybrids' 5 to 16% too wide. Oxides' gaps may be further off.", "relaxation_energies": "Missed. 20 were too large by 0.17 eV on average (53% of the measured mean), as an offset and not a factor, and the other hybrids' were larger still. In GaN about 0.07 eV of that comes from how the measured ones are defined. Changes within a host were good to 28%, and those over 0.1 eV had the right sign in 96% of pairs. Ten phonon energies were 37% too low, largely as they leave out the ions beyond the cell.", "light": "Missed. All 16 energies were too low, by 0.45 eV on average (17%; DD-r²SCAN's missed by 12% and HISS's by 11%) and by up to 1.3 in ZnO, though changes over 0.2 eV within a host all had the right sign. Ten widths in GaN were within 11% on average, but their order was unreliable.", "cross_sections": "Missed badly. 30 of 44 got a value. The 16 that release under three times their relaxation energy were off by a median factor of 10, and by up to 10⁵. The other 14 were off by a median factor of about 6,000, and by up to 10¹⁰ or more, nearly all too low, as were all 7 at attractive centres.", "barriers": "Missed. The cross-sections' own had a value for only 11, which missed by 0.02 eV on average, or as much as their size. Of the 16 classical barriers on the curves, 8 were under 0.1 eV, and the rest were 0.12 to 2.3 eV. So a high barrier or a small cross-section here doesn't show that the real capture is slow."}, "known_error": "A random sample, of 69 levels of 25 defects, was repeated in HSE06 in a cell about twice as large, at one k-point. In gaps over 2 eV the levels moved by 0.3% of the gap on average, the relaxation energies by 1.5% of their mean and the barriers by 5% of theirs. In narrower gaps those were 1.3%, 7% and 27%, the last mostly in a few cases. Cross-sections typically moved under twofold, but at worst by over 10⁵ (in Ge). By the later, fuller set of those repeats, about one in nine distances between the minima, and one in seven Huang–Rhys factors, moved by 10% or more. Searching 26 crossings in all coordinates changed their barriers by about 20% of their mean, and lowered 5 by over 0.1 eV. In a small cell, VASP's HSE06 repeated 172 sums of the two relaxation energies to 0.3% of their mean in the wider gaps, and to 0.5% in the narrower. In one more it ended in another electronic state, and was 55% higher. A barrier that rests on an extended curve is rough. Searching 61 defects again, with three times the random moves, found a lower state at 7 of their 183 stable charges (4%).", "definitions": "Q is the mass-weighted distance along the straight line from the higher charge's minimum (x = 0) to the lower's (x = 1). A charge's relaxation energy is its energy at the other's structure above its own minimum. Its phonon energy is from the cell's curvature along Q about that minimum, and its Huang–Rhys factor counts the phonons in its relaxation. A barrier on the curves is the least classical energy at which the two states meet, with the carrier at its band's edge. Tunnelling or a crossing off the line can make a real activation energy far lower, and a repulsive centre's field adds to it. Marcus's is (released − λ)²/4λ, for the mean relaxation energy λ, where the two are within twofold. A capture is inverted if it releases more than the final charge's relaxation energy. Light's energies are vertical ones, between the level and that band's edge. They're given where they lie in the gap and both charges keep the carrier on the defect, and don't show that it glows. A width is at half height, for a Gaussian. It takes one vibration along the line for all those in the cell, and so is narrower than they would give wherever soft and stiff ones both take part. A cross-section is for direct capture by many phonons alone, into one final structure, and is the coefficient over √(3kT/m), with the density-of-states mass. It leaves out capture through excited or hydrogen-like states, other vibrations, Auger capture and light, so a real one can be far larger. The carrier is taken to be in its band, though many oxides trap holes by themselves. A host's atom between the sites, with an empty site beside it, has sometimes just swung aside by about 1 Å, with its bonds whole. A small v is a vacancy.", "notes_with_values_in_HSE06_unless_they_name_another_method": ["Some of these results are doubtful; see the notes after them."], "band_gap_eV": {"HSE06": 8.11, "DD-r²SCAN": 10.15, "HISS": 9.45, "r²SCAN": 7.15}, "level_above_valence_band_eV": {"HSE06": 7.23, "DD-r²SCAN": 8.34, "HISS": 7.98, "r²SCAN": 6.41}, "distance_between_the_minima_u½Å": {"HSE06": 2.51, "DD-r²SCAN": 2.62, "HISS": 2.63, "r²SCAN": 2.6}, "longest_move_of_an_atom_Å": {"HSE06": 0.33, "DD-r²SCAN": 0.35, "HISS": 0.35, "r²SCAN": 0.33}, "part_of_each_relaxation_energy_from_ions_beyond_the_cell_eV": 0.39, "states": [{"charge": -2, "net_spin_μB": 0, "structure_in_HSE06": "One F lies between the sites, with 2 Al at 1.89 to 1.90 Å, 6 O at 2.16 to 2.36 Å and 1 Hf at 2.25 Å. One Hf lies 0.39 Å from a 6-fold site of Al, with 5 O at 2.03 to 2.29 Å, 1 F at 2.25 Å and 1 Al at 2.59 Å. A 4-fold site of O is empty, 2.97 Å from the F and 1.62 Å from the Hf. Those two atoms are 2.25 Å apart. Of the host's other atoms, these have drawn apart: Al–O from 1.97 to 2.62 Å.", "relaxation_energy_eV": {"HSE06": 1.3, "DD-r²SCAN": 1.38, "HISS": 1.37, "r²SCAN": 1.29}, "phonon_energy_meV": {"HSE06": 36, "DD-r²SCAN": 36, "HISS": 36, "r²SCAN": 35}, "Huang_Rhys_factor": {"HSE06": 29.0, "DD-r²SCAN": 31.0, "HISS": 31.0, "r²SCAN": 29.0}}, {"charge": -3, "net_spin_μB": 1, "structure_in_HSE06": "One F lies between the sites, with 2 Al at 1.84 to 1.91 Å, 6 O at 2.16 to 2.35 Å and 1 Hf at 2.25 Å. One Hf lies 0.41 Å from a 6-fold site of Al, with 5 O at 2.07 to 2.32 Å, 1 F at 2.25 Å and 3 Al at 2.58 to 2.68 Å. A 4-fold site of O is empty, 2.95 Å from the F and 1.59 Å from the Hf. Those two atoms are 2.25 Å apart. Of the host's other atoms, these have drawn apart: O–Al from 1.97 to 2.63 Å.", "relaxation_energy_eV": {"HSE06": 1.28, "DD-r²SCAN": 1.35, "HISS": 1.34, "r²SCAN": 1.28}, "phonon_energy_meV": {"HSE06": 36, "DD-r²SCAN": 36, "HISS": 35, "r²SCAN": 35}, "Huang_Rhys_factor": {"HSE06": 28.0, "DD-r²SCAN": 30.0, "HISS": 30.0, "r²SCAN": 29.0}}], "electron_capture": {"reaction": "F_O–Hf_Al(-2) + e⁻ → F_O–Hf_Al(-3)", "centre": "repulsive", "energy_released_eV": {"HSE06": 0.88, "DD-r²SCAN": 1.81, "HISS": 1.46, "r²SCAN": 0.74}, "barrier_on_the_curves_eV": {"HSE06": 0.03, "DD-r²SCAN": 0.05, "HISS": 0.0, "r²SCAN": 0.06}, "Marcus's_barrier_eV": {"HSE06": 0.03, "DD-r²SCAN": 0.04, "HISS": 0.0, "r²SCAN": 0.06}, "emitted_light_eV": {"DD-r²SCAN": 0.46, "HISS": 0.12}, "absorbed_light_that_frees_the_carrier_eV": {"HSE06": 2.18, "DD-r²SCAN": 3.19, "HISS": 2.83, "r²SCAN": 2.03}, "direct_multiphonon_cross_section_at_300_K_cm²": {"HSE06": 5e-21, "DD-r²SCAN": 5.9e-21, "HISS": 1.5e-20, "r²SCAN": 2.2e-21}, "its_range_among_the_hybrids_in_decades": 0.5, "in_HSE06": {"coupling_eV_per_u½Å": 0.003, "coupling_taken_at": "F_O–Hf_Al(-3)", "Sommerfeld_factor_at_300_K": 0.00023, "coefficient_at_300_K_cm³_per_s": 9.5e-14, "cross_section_cm²": {"150 K": 3.8e-22, "450 K": 1.6e-20}, "its_activation_energy_near_300_K_eV": 0.08}}, "hole_capture": {"reaction": "F_O–Hf_Al(-3) + h⁺ → F_O–Hf_Al(-2)", "centre": "attractive", "energy_released_eV": {"HSE06": 7.23, "DD-r²SCAN": 8.34, "HISS": 7.98, "r²SCAN": 6.41}, "barrier_rests_on_an_extended_curve_in": "r²SCAN", "barrier_on_the_curves_eV": {"HSE06": "over 2.5", "DD-r²SCAN": "over 2.5", "HISS": "over 2.5", "r²SCAN": "over 2.5"}, "Marcus's_barrier_eV": {"HSE06": "over 2.5", "DD-r²SCAN": "over 2.5", "HISS": "over 2.5", "r²SCAN": "over 2.5"}, "emitted_light_eV": {"HSE06": 5.94, "DD-r²SCAN": 6.96, "HISS": 6.61, "r²SCAN": 5.12}, "its_width_at_0_K_eV": {"HSE06": 0.63, "DD-r²SCAN": 0.64, "HISS": 0.64, "r²SCAN": 0.62}, "absorbed_light_that_frees_the_carrier_eV": {"DD-r²SCAN": 9.69, "HISS": 9.33}, "doubts_on_the_cross_section": "In HSE06 the capture releases over three times its relaxation energy, where one vibration gives far too little, and other routes usually take over. An attractive centre often captures much faster through its hydrogen-like states.", "direct_multiphonon_cross_section_at_300_K_cm²": {"HSE06": "under 1e-24", "DD-r²SCAN": "under 1e-24", "HISS": "under 1e-24", "r²SCAN": "under 1e-24"}, "in_HSE06": {"coupling_eV_per_u½Å": 0.0098, "coupling_taken_at": "F_O–Hf_Al(-2)", "Sommerfeld_factor_at_300_K": 46.0}}, "agreement_between_methods": {"the_level_lies": {"in the gap's upper half": "HSE06, DD-r²SCAN, HISS and r²SCAN"}, "the_lower_barrier_on_the_curves_is": {"the electron's": "HSE06, DD-r²SCAN, HISS and r²SCAN"}, "the_electron's_capture_is": {"not inverted": "HSE06 and r²SCAN", "inverted": "DD-r²SCAN and HISS"}, "the_hole's_capture_is": {"inverted": "HSE06, DD-r²SCAN, HISS and r²SCAN"}, "range_of_λ_among_the_hybrids_as_percent_of_its_mean": 6}, "atoms_in_HSE06": {"orbital_that_takes_the_carrier": "By Löwdin's projections at x = 0.5 and one k-point, which can make like atoms differ, it has 58% on Hf1 (mostly d), 10% on Al1 (mostly p) and 8% on Al5 (mostly p), and 1% on the half of the atoms that is furthest from the defect.", "bonds_and_near_distances_that_change_most_Å_from_-2_to_-3": ["O11–Al1 2.229 → 2.625", "O9–Al1 2.076 → 2.332", "O10–Al1 1.915 → 2.007", "O6–Al5 2.038 → 2.128", "O8–Al1 2.003 → 2.085", "O3–Al6 1.892 → 1.819"], "columns": "atom | place at x = 0, in Å from the defect's middle | move to x = 1, in Å | moments at x = 0 and 1, in μB", "nearest_atoms": ["F1 | -0.53 1.54 -0.36 | -0.02 -0.01 0.04 | 0.00 0.02", "Hf1 | -0.31 -0.69 -0.39 | -0.02 -0.01 0.07 | 0.00 0.46", "Al1 | 1.60 -2.06 1.47 | -0.05 0.21 -0.26 | 0.00 0.12", "Al2 | -0.59 1.86 1.49 | -0.01 -0.04 0.00 | 0.00 0.03", "Al3 | -0.63 1.90 -2.22 | 0.01 -0.02 0.03 | 0.00 0.00", "Al4 | 1.88 0.64 0.02 | 0.01 -0.03 -0.05 | 0.00 0.04", "O1 | 0.26 0.36 -2.03 | 0.10 0.05 0.10 | 0.00 0.00", "O2 | 0.20 -2.43 -1.43 | -0.04 -0.03 -0.05 | 0.00 0.05", "Al5 | -0.68 -0.95 2.23 | 0.02 0.03 0.01 | 0.00 0.07", "O3 | -1.55 0.26 1.05 | -0.12 0.04 0.04 | 0.00 0.04", "O4 | 1.19 2.15 0.88 | 0.01 -0.01 -0.01 | 0.00 0.02", "O5 | -2.42 1.83 -1.52 | 0.01 0.00 0.00 | 0.00 0.00", "O6 | -1.44 -2.26 0.85 | -0.04 -0.02 -0.05 | 0.00 0.00", "O7 | -2.35 -0.67 -1.42 | -0.01 -0.01 0.00 | 0.00 0.01", "O8 | 2.46 -0.94 2.90 | -0.02 0.01 -0.04 | 0.00 0.00", "Al6 | -3.04 0.48 -0.09 | -0.01 0.00 0.01 | 0.00 0.01", "O9 | 0.26 -2.27 3.04 | -0.04 0.01 0.04 | 0.00 0.00", "O10 | 1.02 -3.74 0.76 | 0.01 0.01 -0.02 | 0.00 0.02", "O11 | 2.48 -3.48 2.94 | 0.02 -0.04 0.06 | 0.00 0.00"]}, "curves_in_HSE06": {"columns": "x | Q in u½Å | the cell's energy in eV above its own minimum, of F_O–Hf_Al(-2) | of F_O–Hf_Al(-3). Brackets mark a point that the curve leaves out, as one charge's electrons are changing their state there or before it, and a dash one that wasn't obtained.", "points": ["-1.41 | -3.55 | 2.662 | –", "-1.09 | -2.75 | 1.443 | –", "-0.75 | -1.89 | 0.629 | (2.596)", "-0.39 | -0.97 | 0.154 | 1.682", "0.00 | 0.00 | 0.000 | 0.883", "0.25 | 0.63 | 0.059 | 0.503", "0.50 | 1.26 | 0.232 | 0.227", "0.75 | 1.89 | 0.514 | 0.058", "1.00 | 2.51 | 0.903 | 0.000", "1.39 | 3.49 | 1.733 | 0.154", "1.76 | 4.42 | 2.811 | 0.624", "2.11 | 5.30 | 4.156 | 1.427", "2.46 | 6.18 | 5.860 | 2.627"]}, "host_crystal": {"primitive_cell_Å": ["-4.7596 0.0000 0.0000", "2.3798 -4.1219 0.0000", "-2.3798 1.3740 4.3321"], "supercell_matrix": [[-2, -3, -1], [0, 2, -1], [3, 0, -1]], "nearest_image_Å": 12.7, "means_over_directions_in_r²SCAN": {"optical_permittivity": 3.1, "static_permittivity": 10.1, "mean_longitudinal_optical_phonon_meV": 108}, "masses_of_one_band_and_valley_in_HSE06": {"electron": {"density_of_states": 0.38, "harmonic_mean": 0.38}, "hole": {"density_of_states": 2.1, "harmonic_mean": 0.9}}}, "notes_on_the_results": {"notes_with_values_in_HSE06_unless_they_name_another_method": ["This F_O–Hf_Al(-2) lies 0.52 eV above the lowest that was found at that charge, and so is metastable. The level between the two charges' lowest states is at 7.76 eV from the valence band's edge.", "In F_O–Hf_Al(-2), F has left its site.", "At the other charge's structure F_O–Hf_Al(-2) has a lower electronic state than the one whose values are given: by 0.05 eV in HSE06 (net spin 0 μB), 0.15 eV in DD-r²SCAN (net spin 0 μB), 0.07 eV in HISS (net spin 0 μB) and 0.14 eV in r²SCAN (net spin 0 μB).", "In F_O–Hf_Al(-3), F has left its site."]}, "run_times": ["HSE06 relaxation and search for lower electronic states in our DFT code, 4 runs (190 atoms): 25 to 40 s each on one H100.", "HSE06 in our DFT code: both charges' relaxations, the points of both curves, and the searches for lower electronic states (190 atoms): 243 s on one H100.", "HSE06 relaxation of the perfect supercell, and band edges in the primitive cell, in our DFT code (190 atoms): 22 s on one H200.", "HSE06 electron–phonon couplings with the band edges in our DFT code (190 atoms): 127 s on one H100.", "DD-r²SCAN in our DFT code: both charges' relaxations, the points of both curves, and the searches for lower electronic states (190 atoms): 266 s on one H100.", "DD-r²SCAN relaxation of the perfect supercell, and band edges in the primitive cell, in our DFT code (190 atoms): 15 s on one H100.", "HISS in our DFT code: both charges' relaxations, the points of both curves, and the searches for lower electronic states (190 atoms): 243 s on one H100.", "HISS relaxation of the perfect supercell, and band edges in the primitive cell, in our DFT code (190 atoms): 28 s on one H200.", "r²SCAN in our DFT code: both charges' relaxations, the points of both curves, and the searches for lower electronic states (190 atoms): 1,004 s on 32 vCPUs (AMD EPYC 9755).", "r²SCAN relaxation of the perfect supercell, and band edges in the primitive cell, in our DFT code (190 atoms): 20 s on 32 vCPUs (Intel Xeon)."]}